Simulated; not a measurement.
{"formula": "VSb2O5", "space_group": "C2/c", "property": "magnetic ground state among collinear orders", "method": {"name": "r²SCAN+U (U = 1 eV on V)", "program": "dft", "known_error": "On oxides and halides with a U in our tests, it told rightly whether a magnet has a net moment or is an antiferromagnet in 158 of 184, missed measured ordered moments by 0.3 μB on average, and gave an order to 10 of 11 that really have none. Its competing phases and elements may have used one too. Put on one zero, their energies agreed within 0.13 meV per atom in nine of ten, but about one magnetic run in fifty ended in another state."}, "notes": ["The moments are spins alone, and a site's is that within a sphere whose radius is about 0.4 of its atom's shortest bond.", "A label such as O1 counts that element's sites, in the structure's order.", "The values with spin–orbit coupling rest on a further run, with no atom moved and the spins started along c. All the others leave it out.", "A U can give moments to a compound with one d electron that really has none, as it does the metal SrVO₃, and VO₂, whose ions really pair."], "caution": "Some of these results are doubtful; see the notes after them.", "structure": {"cell": {"a": 18.068, "b": 4.887, "c": 5.511, "beta": 95.34}, "sites": [["V", "4e", 0, 0.1297, 0.25], ["Sb", "8f", 0.161, 0.2182, 0.6516], ["O", "4e", 0, 0.4563, 0.25], ["O", "8f", 0.0708, 0.0006, 0.0239], ["O", "8f", 0.2055, 0.09, 0.3528]], "relaxed_in": "r²SCAN+U (U = 1 eV on V)", "starting_structure": "a measured one from the Crystallography Open Database"}, "values": {"magnetic_order": "antiferromagnetic", "kind_of_order_is_decided_in_this_method": true, "net_moment_μB_per_formula_unit": 0.0, "site_moments_μB": {"V": [0.69, -0.69], "O1": [0.11, -0.11]}, "with_spin_orbit": {"sizes_of_spin_moments_μB": {"V": 0.69}}, "without_it_on_the_same_k_points": {"sizes_of_spin_moments_μB": {"V": 0.69}}, "list_of_orders": [{"order": "the ground state's order (spins opposed in all of the V–V pairs at 3.05 Å, none at 4.54 Å and half at 9.26 Å)", "energy_meV_per_magnetic_atom": -0.9}, {"order": "spins opposed in all of the V–V pairs at 3.05 Å, all at 4.54 Å and none at 9.26 Å", "energy_meV_per_magnetic_atom": -0.6}, {"order": "spins opposed in all of the V–V pairs at 3.05 Å, all at 4.54 Å and all at 9.26 Å", "energy_meV_per_magnetic_atom": -0.6}, {"order": "spins opposed in half of the V–V pairs at 3.05 Å, half at 4.54 Å and half at 9.26 Å", "energy_meV_per_magnetic_atom": -0.5}, {"order": "parallel spins", "energy_meV_per_magnetic_atom": 0}]}, "ground_state": {"method": "r²SCAN+U", "program": "dft", "energy_above_hull_meV_per_atom": 15}, "notes_on_the_results": {"notes": ["By their coarse meshes of k-points, the list's energies can be several meV off.", "Spins are opposed in all of the V–V pairs at 3.03 Å. The spins form (110) layers 1.2 to 3.5 Å apart, two up and two down.", "This is the lowest state found from ten collinear starts. The list's distances and energies, per V, are from rougher runs with fewer k-points, on the structure relaxed from parallel spins. With the two compared states relaxed and with the full k-points, this state lies 2.1 meV per V below parallel spins. The list leaves out further states, from −0.5 up.", "The electrons with a U may settle in several states, and this is the lowest that a search found in this cell."]}}